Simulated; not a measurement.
{"formula": "BaInGeF", "space_group": "P4/nmm", "property": "lattice thermal conductivity", "of": {"temperature_K": 300}, "method": {"name": "the phonons' Boltzmann equation with three-phonon, four-phonon and isotope scattering but none by electrons, and wave-like tunnelling between branches, on forces from r²SCAN+rVV10", "program": "The DFT code, phono3py 4.13 and FourPhonon 1.3, with our own scripts for the force constants", "known_error": "In our test on six metals, against the lattice's part in published calculations that have the electrons' scattering, three came within 15% and three were about 2 to 4 times too high, and four carbides and nitrides that we checked for their high values were 4 to 9 times too high."}, "notes": ["The crystal is taken as perfectly ordered, and any mixing of its elements on one kind of site, as in a solid solution, would usually lower the conductivity, and greatly if their masses differ widely.", "The conductivity is a mean over directions, for the perfect lattice as it is at 0 K, whether or not that survives to this temperature.", "The force constants were fitted to the forces in 90 randomly displaced supercells, without the long-range forces of Born charges, which need a gap.", "The strongest bonds set the cubic forces' share, which says little of a loosely held atom.", "The carriers' medians are weighted by the heat that each mode carries, and that of the free path needn't be the product of the other two. These medians follow whichever modes still carry the heat, so more scattering can raise them.", "Branches are counted from the lowest at each wavevector.", "The phonons' mesh has 1,183 wavevectors, and a listed mode's share of the heat is that of all its equivalent wavevectors together. The modes nearest Γ also stand for the longer waves that the mesh misses, so their shares, and those of the lowest frequencies, depend on the mesh.", "Tunnelling between branches is in the conductivity, and is left out of the shares of the heat and of the medians.", "The heat capacity and the diffusivity too are the vibrations' alone.", "The supercells' electrons are smeared by 0.2 eV, which weakens any anomaly that comes from the Fermi surface.", "Wavevectors q are in the reciprocal axes of the conventional cell."], "caution": "The crystal's structure or ground state is in some doubt; see the notes after the results.", "values": {"conductivity_W_per_m_K": 3.2, "conductivity_by_axis_W_per_m_K": {"a": 3.8, "b": 3.8, "c": 2.0}, "isotopically_pure_conductivity_W_per_m_K": 3.2, "conductivity_in_100_nm_grains_W_per_m_K": 2.3, "conductivity_by_axis_within_one_100_nm_grain_W_per_m_K": {"a": 2.7, "b": 2.7, "c": 1.4}, "frequency_below_which_heat_is_carried_in_100_nm_grains_cm-1": {"50%": 52, "90%": 111}, "percent_of_heat_by_the_lowest_three_branches_in_100_nm_grains": 59, "lattice_thermal_diffusivity_mm2_per_s": 1.9, "isochoric_heat_capacity_MJ_per_m3_K": 1.68, "heat_carriers": {"median_free_path_nm": 25, "median_speed_km_per_s": 1.9, "median_lifetime_ps": 11, "percent_of_heat_capacity_that_carries_half_the_heat": 1.8}, "frequency_below_which_heat_is_carried_cm-1": {"50%": 44, "90%": 98}, "percent_of_heat_by_frequency_cm-1": {"0 to 20": 15, "20 to 40": 31, "40 to 60": 26, "60 to 80": 15, "80 to 100": 4, "100 to 120": 4, "120 to 140": 1, "over 140": 5}, "percent_of_heat_by_branch": {"1": 21, "2": 20, "3": 28, "4": 6, "5": 7, "6": 4, "7 to 24": 15}, "modes_that_carry_the_most_heat": [{"branch": 3, "at": "q = (1/13, 0, 0)", "equivalent_wavevectors": 4, "frequency_cm-1": 22, "speed_km_per_s": 3.8, "lifetime_ps": 88, "percent_of_heat": 6.1}, {"branch": 1, "at": "q = (1/13, 0, 0)", "equivalent_wavevectors": 4, "frequency_cm-1": 12, "speed_km_per_s": 2.1, "lifetime_ps": 120, "percent_of_heat": 2.5}, {"branch": 3, "at": "q = (0, 0, 1/7)", "equivalent_wavevectors": 2, "frequency_cm-1": 15, "speed_km_per_s": 2.9, "lifetime_ps": 160, "percent_of_heat": 2.5}, {"branch": 3, "at": "q = (1/13, 0, 1/7)", "equivalent_wavevectors": 8, "frequency_cm-1": 28, "speed_km_per_s": 3.7, "lifetime_ps": 23, "percent_of_heat": 2.4}, {"branch": 2, "at": "q = (1/13, 1/13, 0)", "equivalent_wavevectors": 4, "frequency_cm-1": 19, "speed_km_per_s": 2.2, "lifetime_ps": 130, "percent_of_heat": 2.4}, {"branch": 1, "at": "q = (1/13, 0, 1/7)", "equivalent_wavevectors": 8, "frequency_cm-1": 13, "speed_km_per_s": 1.7, "lifetime_ps": 98, "percent_of_heat": 2.0}, {"branch": 3, "at": "q = (1/13, 1/13, 0)", "equivalent_wavevectors": 4, "frequency_cm-1": 30, "speed_km_per_s": 3.6, "lifetime_ps": 35, "percent_of_heat": 1.8}, {"branch": 3, "at": "q = (1/13, 1/13, 1/7)", "equivalent_wavevectors": 8, "frequency_cm-1": 35, "speed_km_per_s": 3.6, "lifetime_ps": 19, "percent_of_heat": 1.7}], "heat_capacity_weighted_anharmonic_linewidth_percent_of_frequency": 2.2, "cubic_forces_at_classical_thermal_displacements_percent_of_harmonic": 22, "four_phonon_percent_of_heat_carrying_phonons_scattering": 7, "tunnelling_percent_of_conductivity": 3}, "structure": {"origin_choice": 2, "cell": {"a": 4.452, "c": 9.552}, "sites": [["Ba", "2c", 0.25, 0.25, 0.3503], ["In", "2a", 0.75, 0.25, 0], ["Ge", "2c", 0.25, 0.25, 0.8178], ["F", "2b", 0.75, 0.25, 0.5]], "relaxed_in": "r²SCAN+rVV10", "starting_structure": "a calculated one, made by putting other elements into a structure from the Materials Project or the Crystallography Open Database and relaxing it with the learned potential PET-OMat"}, "ground_state": {"method": "r²SCAN+rVV10", "program": "dft", "energy_above_hull_meV_per_atom": 0, "magnetic_order": "none"}, "notes_on_the_results": {"notes": ["In r²SCAN+rVV10 the crystal has no gap, or one of under 0.1 eV. Heat that electrons carry, which is most of a good metal's, is left out, and so is their scattering of phonons. In our test, InAs, InSb and black phosphorus, whose calculated gaps are under 0.1 eV, came within 13% of their measured conductivities. Cu, TiC and θ-TaN came within 15% of the lattice's part in published calculations that have that scattering, but W was 4 times as high. Al was about 2 to 3.5 times as high as published even without it. TiN, HfN, TaC and NbC, which were checked for their high values, were 4 to 9 times as high as published lattice parts.", "The conductivity would be 9% higher without four-phonon scattering, and 3% lower in the relaxation-time approximation.", "Our own correction for the longest sound waves, which phono3py's mesh samples poorly, gives 10% of the conductivity.", "The grains' walls are taken to scatter every phonon. The conductivity in grains includes 0.09 W/(m K) of tunnelling, which was calculated again with the walls' scattering added to the modes' widths. The values by axis within one grain include tunnelling.", "By the fitted force constants, the lowest optical mode at Γ is 60 cm⁻¹, moving the atoms mostly perpendicular to c, with 36% of its kinetic energy on Ba, 32% on Ge and 30% on In; and the lowest mode of the waves that double the cell, at Z, is 32 cm⁻¹, moving the atoms mostly perpendicular to c, with 68% of its kinetic energy on Ba and 20% on Ge. Under 40 cm⁻¹ the fit can be off by tens of cm⁻¹, and can hide a weak instability. A mode can be low because its atoms are heavy, so these shares needn't show which atom is held most loosely. But a separate calculation by frozen waves gave 22 cm⁻¹ for the lowest mode of the waves that double the cell. So at least one of the two calculations is off there, and the conductivity may be too.", "A separate calculation of its harmonic spectrum, by frozen waves, found no imaginary mode at its own wavevectors.", "The remaining notes are on the crystal's structure and ground state.", "The ground state's bands, in r²SCAN+rVV10, touch or overlap only slightly, and that functional can close a real gap."]}, "run_times": {"this_property": ["Drawing of randomly displaced supercells: 1 s on 4 vCPUs (AMD EPYC).", "r²SCAN+rVV10 single point, 94 runs: from 12 s (24 atoms, 36 k-points) to 55 s (40 atoms, 4×4×4 k-mesh) on 16 vCPUs (AMD EPYC), summing to 33 min.", "phono3py and FourPhonon, phonon Boltzmann transport with three-phonon scattering and randomly sampled four-phonon processes, after a fit of force constants to given forces (8 atoms, 1,183 three-phonon q-points): 2.4 min on 16 vCPUs (AMD EPYC).", "Together these used 9.3 vCPU-hours."]}}